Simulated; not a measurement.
{"formula": "RbHg2BSe4", "space_group": "I222", "property": "band gap", "method": {"name": "HSE06, without phonons or spin–orbit coupling, but for the values that name the coupling", "program": "dft", "known_error": "In our tests on 150 semiconductors to which it gave 1 to 4 eV, HSE06 missed the measured gap by 0.3 eV on average, and was up to about 1 eV too narrow in ionic ones."}, "notes": ["The change that spin–orbit coupling makes to the gap is from HSE06 made self-consistent with it.", "Coordinates of k are in the reciprocal axes of the conventional cell."], "values": {"band_gap_eV": 1.42, "gap_type": "indirect", "valence_top_at": "zone-boundary point k = (0, 0, 1)", "conduction_bottom_at": "Γ", "least_direct_gap_eV": 1.52, "least_direct_gap_at": "Γ", "band_gap_with_spin_orbit_eV": 1.4, "least_direct_gap_with_spin_orbit_eV": 1.48}, "structure": {"cell": {"a": 6.485, "b": 7.658, "c": 8.555}, "sites": [["Rb", "2a", 0, 0, 0], ["Hg", "4j", 0, 0.5, 0.1825], ["B", "2c", 0, 0, 0.5], ["Se", "8k", 0.1753, 0.1707, 0.3664]], "relaxed_in": "r²SCAN+rVV10", "starting_structure": "a calculated one from the Alexandria database"}, "ground_state": {"method": "r²SCAN+rVV10", "program": "dft", "energy_above_hull_meV_per_atom": 26, "band_gap_eV": 0.83, "band_gap_with_spin_orbit_eV": 0.82, "magnetic_order": "none"}, "run_times": {"this_property": ["HSE06 single point with band energies, 2 runs (8 atoms): 15 s (3×3×3 k-mesh, bands at 1 k-point) and 71 s (5×5×5 k-mesh, bands at 6 k-points) on 16 vCPUs (Intel Xeon).", "HSE06+SOC single point with band energies (8 atoms, 3×3×3 k-mesh, bands at 1 k-point): 68 s on 16 vCPUs (Intel Xeon).", "Together these used 41 vCPU-minutes."]}}